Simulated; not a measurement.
{"formula": "Y2Co2GeC", "space_group": "Immm", "property": "magnetic ground state among collinear orders", "method": {"name": "r²SCAN", "program": "dft", "known_error": "On metals of V to Ni other than oxides and halides in our tests, it told rightly whether a magnet has a net moment or is an antiferromagnet in 82 of 96, made strong magnets' net moments 14% too large on average, and gave moments to 13 of 22 that have no magnetic order. Its competing phases and elements may have used any of our builds. Put on one zero, their energies agreed within 0.13 meV per atom in nine of ten, but about one magnetic run in fifty ended in another state."}, "notes": ["The moments are spins alone, and a site's is that within a sphere whose radius is about 0.4 of its atom's shortest bond.", "r²SCAN puts the magnetic metals Cr, Fe and Co too low in energy beside many of their compounds, so one that has been made can seem unstable, most of all where that element is among its competing phases.", "Plain r²SCAN's moments in the antiferromagnetic metals that we tested were about right where the measured ones are large, but 1 to 2 μB too high where those are about 2 μB or less. Plain r²SCAN also gives moments, small or large, to many metals that have no magnetic order."], "caution": "Some of these results are doubtful; see the notes after them.", "structure": {"cell": {"a": 3.862, "b": 6.139, "c": 8.567}, "sites": [["Y", "4i", 0, 0, 0.3079], ["Co", "4g", 0, 0.2125, 0], ["Ge", "2b", 0, 0.5, 0.5], ["C", "2d", 0.5, 0, 0.5]], "relaxed_in": "r²SCAN", "starting_structure": "a calculated one, made by putting other elements into a structure from the Materials Project or the Crystallography Open Database and relaxing it with the learned potential PET-OMat"}, "values": {"magnetic_order": "antiferromagnetic", "kind_of_order_is_decided_in_this_method": true, "net_moment_μB_per_formula_unit": 0.0, "site_moments_μB": {"Co": [0.81, -0.81], "C": [0.05, -0.05]}, "list_of_orders": [{"order": "the ground state's order (spins opposed in all of the Co–Co pairs at 2.60 Å and 1/3 at 4.69 Å)", "energy_meV_per_magnetic_atom": -10.0}, {"order": "spins opposed in none of the Co–Co pairs at 2.60 Å and 2/3 at 4.69 Å (0.4 μB on Co)", "energy_meV_per_magnetic_atom": -1.2}, {"order": "no moments", "energy_meV_per_magnetic_atom": 0}]}, "ground_state": {"method": "r²SCAN", "program": "dft", "energy_above_hull_meV_per_atom": 57}, "notes_on_the_results": {"notes": ["By their coarse meshes of k-points, the list's energies can be several meV off.", "Spins are opposed in all of the Co–Co pairs at 2.61 Å and in none at 3.53 Å. The spins form (110) layers 1.4 to 1.9 Å apart, two up and two down.", "This is the lowest state found from 12 collinear starts. The list's distances and energies, per Co, are from rougher runs with fewer k-points, on the structure relaxed from parallel spins. With the two compared states relaxed and with the full k-points, this state lies 20 meV per Co below the state without moments."]}}